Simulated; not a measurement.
{"formula": "Sr3TbRhO6", "space_group": "R-3c", "property": "band gap under pressure", "method": {"name": "r²SCAN, from cells of slightly less and more volume with the shape and atoms relaxed, at 0 K", "program": "our DFT code", "known_error": "In our tests of r²SCAN on nine mostly stiff crystals without moments, the gap's dE/d ln V was on average 1.0 eV from the measured one and its dE/dP 7 meV per GPa, though a soft crystal's error per GPa can be many times that; none of those tests used our PAW files with 4f in the core."}, "notes": ["With 4f held in the core, the band edges are those of the other electrons, and the real crystal may have a 4f level between them.", "The remaining notes are on the crystal's structure and ground state.", "Tb is calculated as trivalent, with its 4f electrons held in the core, so their moment and levels are left out. Its PAW file is pslibrary's, regenerated with an added f projector that was set by agreement with VASP.", "Tb's filled 4f level can really lie above the anions' bands, and narrow the gap greatly.", "The gap in r²SCAN is usually too narrow, unless a real 4f level lies inside it."], "structure": {"cell": {"a": 9.785, "c": 11.35}, "sites": [["Sr", "18e", 0.3695, 0, 0.25], ["Tb", "6a", 0, 0, 0.25], ["Rh", "6b", 0, 0, 0], ["O", "36f", 0.0226, 0.1796, 0.3884]], "relaxed_in": "r²SCAN", "starting_structure": "a calculated one from the Materials Project"}, "values": {"gap_slope_with_pressure_meV_per_GPa": 14.0, "gap_slope_with_log_volume_eV": -1.64, "least_direct_gap_slope_with_log_volume_eV": -1.82, "hydrostatic_bulk_modulus_GPa": 117}, "ground_state": {"method": "r²SCAN", "program": "our DFT code", "energy_above_hull_meV_per_atom": 0, "band_gap_eV": 2.58, "magnetic_order_without_4f_moments": "none"}, "notes_on_the_results": {"notes": ["With 2% less and more volume (steps of 0.02 in ln V), and the shape and atoms relaxed, the pressure changes by +2.44 and −2.24 GPa, which is a bulk modulus of 117 GPa. Each 1% of volume changes a by 0.38% and c by 0.23%.", "The r²SCAN gap changes by +32 meV when squeezed and by −33 meV when stretched, so dE/d ln V is −1.64 eV and dE/dP is 14.0 meV per GPa.", "The least direct gap changes by +36 meV when squeezed and by −37 meV when stretched, so its dE/d ln V is −1.82 eV and its dE/dP is 15.6 meV per GPa."]}, "run_times": {"this_property": ["Our DFT code, r²SCAN relaxation in a fixed cell, 5 runs (22 atoms, 128 k-points): from 12 s (2 steps) to 19 s (4 steps) on 16 vCPUs (AMD EPYC), summing to 72 s.", "Our DFT code, r²SCAN single point with band energies, 3 runs (22 atoms, 32 k-points, bands at 26 k-points): 17 to 18 s each on 4 vCPUs (AMD EPYC), summing to 52 s.", "Together these used 23 vCPU-minutes."]}}